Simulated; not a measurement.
{"formula": "C10H12CoN2O6S", "space_group": "C2/c", "property": "relaxed structure and formation energy", "method": {"name": "r²SCAN+rVV10", "program": "dft", "known_error": "On molecular and organic crystals with hydrogen in our tests, none with a Hubbard U, it put 14 formation energies 0.1 eV per atom below their measured enthalpies, and made volumes 5% too small, on average. Its competing phases and elements may have used one too. Put on one zero, their energies agreed within 0.13 meV per atom in nine of ten, but about one magnetic run in fifty ended in another state."}, "notes": ["The hull is built from a list of measured and predicted phases of these elements, in the same method. Most of those were relaxed by a learned potential and then loosely by DFT, which in a few left the potential's cell as it was.", "In our tests the cohesive energies of 22 transition metals missed by 0.4 eV per atom on average, and a compound carries its elements' errors in proportion.", "The formation energy leaves out zero-point energy, which matters with so much hydrogen.", "An organic compound can lie far above the hull and still keep, since its bonds change only over high barriers.", "The groups are judged by their atoms' distances, and leave out bonds to metals.", "A label such as H1 counts that element's sites, in the structure's order.", "Our list of phases has no other structure of this formula, so none was compared.", "Its gap is called direct or indirect in the zone of the magnetic cell, which is twice as large as the crystal's primitive cell and folds its bands.", "Without a U, the gap in r²SCAN+rVV10 of a compound with moments on an open d shell can be several times too narrow.", "r²SCAN+rVV10 can choose the wrong magnetic order, or give one to a crystal that really has none."], "structure": {"cell": {"a": 15.221, "b": 12.656, "c": 6.563, "beta": 104.83}, "sites": [["N", "8f", 0.0878, 0.1465, 0.2707], ["H", "8f", 0.0693, 0.1189, 0.7696], ["H", "8f", 0.0881, 0.458, 0.3083], ["H", "8f", 0.0986, 0.3968, 0.1113], ["H", "8f", 0.2043, 0.2336, 0.3025], ["H", "8f", 0.1944, 0.4232, 0.6667], ["H", "8f", 0.2357, 0.1037, 0.8197], ["Co", "4e", 0, 0.2727, 0.25], ["C", "8f", 0.0495, 0.0501, 0.2631], ["C", "8f", 0.1011, 0.0419, 0.7794], ["C", "8f", 0.1776, 0.1539, 0.2967], ["C", "8f", 0.1941, 0.0333, 0.8064], ["C", "8f", 0.2335, 0.0662, 0.3156], ["O", "8f", 0.0238, 0.2735, 0.5883], ["O", "8f", 0.0788, 0.4092, 0.8527], ["O", "8f", 0.0991, 0.3866, 0.2611], ["S", "4e", 0, 0.6587, 0.25]], "relaxed_in": "r²SCAN+rVV10", "before_relaxation": {"source": "a measured one from the Crystallography Open Database", "space_group": "C2/c", "cell": {"a": 15.524, "b": 12.802, "c": 6.601, "beta": 102.56}, "sites": [["N", "8f", 0.0865, 0.1471, 0.2726], ["H", "8f", 0.072, 0.1043, 0.7712], ["H", "8f", 0.0907, 0.44, 0.289], ["H", "8f", 0.1006, 0.4006, 0.131], ["H", "8f", 0.2003, 0.2188, 0.304], ["H", "8f", 0.2111, 0.4263, 0.6663], ["H", "8f", 0.2241, 0.0907, 0.814], ["Co", "4e", 0, 0.275, 0.25], ["C", "8f", 0.0488, 0.0515, 0.2628], ["C", "8f", 0.0989, 0.0391, 0.7782], ["C", "8f", 0.1744, 0.153, 0.2978], ["C", "8f", 0.1895, 0.0309, 0.8041], ["C", "8f", 0.2281, 0.0666, 0.3151], ["O", "8f", 0.0209, 0.2735, 0.5852], ["O", "8f", 0.0767, 0.4069, 0.8397], ["O", "8f", 0.0978, 0.3872, 0.2508], ["S", "4e", 0, 0.6595, 0.25]]}}, "values": {"formation_energy_eV_per_atom": -0.481, "energy_above_hull_meV_per_atom": 180, "cohesive_energy_eV_per_atom": 4.85, "band_gap_eV": 1.92, "gap_is_direct": true, "least_direct_gap_eV": 1.92, "density_g_per_cm3": 1.89, "volume_Å3_per_atom": 9.55, "magnetic_order": "antiferromagnetic", "kind_of_order_is_decided_in_this_method": true, "net_moment_μB_per_formula_unit": 0.0, "covalent_groups_of_non_metals_per_formula_unit": {"C10H8N2": 1, "H2O": 2, "SO4": 1}, "dimensions_of_bonding": 1, "is_polar": false, "nearest_neighbours_Å": {"H–O": 0.98, "H–C": 1.08, "N–C": 1.34, "O–S": 1.48, "N–Co": 2.07}, "neighbours": {"N": "2 C at 1.34 and 1.35 Å (119° apart) and 1 Co at 2.07 Å", "H1, H4, H5 and H6": "1 C at 1.08 Å", "H2 and H3": "1 O at 0.98 to 0.99 Å, facing 1 O at 1.65 to 1.72 Å (O–H···O 169 to 170°)", "Co": "2 N at 2.07 Å and 4 O (2 at 2.07 and 2 at 2.16 Å) [CoN₂O₄ octahedron, angles 79 to 95°]", "C1": "1 N at 1.35 Å and 2 C at 1.39 and 1.47 Å", "C2, C4 and C5": "1 H at 1.08 Å and 2 C at 1.38 to 1.39 Å (C–C–C 118 to 119°)", "C3": "1 H at 1.08 Å, 1 N at 1.34 Å and 1 C at 1.38 Å (N–C–C 123°)", "O1": "1 S at 1.48 Å and 1 Co at 2.16 Å (S–O–Co 137°)", "O2": "1 S at 1.49 Å", "O3": "2 H at 0.98 and 0.99 Å (104° apart) and 1 Co at 2.07 Å", "S": "4 O (2 at 1.48 and 2 at 1.49 Å)"}, "lowest_mixture_of_other_formulas": [{"formula": "(NH4)4(CO3)(HCO3)2·H2O", "space_group": "Fmm2", "share_of_atoms": 0.385, "formation_energy_eV_per_atom": -0.915, "structure_is_from": "the Materials Project"}, {"formula": "C", "share_of_atoms": 0.271}, {"formula": "(NH4)2CO3·H2O", "space_group": "Pnma", "share_of_atoms": 0.177, "formation_energy_eV_per_atom": -0.855, "structure_is_from": "OQMD"}, {"formula": "H2O", "space_group": "R-3", "share_of_atoms": 0.094, "formation_energy_eV_per_atom": -1.067, "structure_is_from": "the Materials Project"}, {"formula": "Co3S4", "space_group": "Fd-3m", "share_of_atoms": 0.055, "formation_energy_eV_per_atom": -0.559, "structure_is_from": "the Materials Project"}, {"formula": "Co3O4", "space_group": "Fd-3m", "share_of_atoms": 0.018, "formation_energy_eV_per_atom": -1.409, "structure_is_from": "the Materials Project"}], "energy_above_that_mixture_meV_per_atom": 180}, "measured": ["Measured at 298 K: a = 15.524 Å, b = 12.802 Å, c = 6.601 Å and β = 102.56° (Li and Chi, Acta Crystallographica E, 2004; COD 2204155). The relaxed volume is 4.5% smaller. In the measured cell, the relaxed fractional coordinates put every atom but H within 0.09 Å of its measured place, and every H within 0.28 Å. A measured place of H is often rough, above all where it was found with X-rays, which hardly see H and put it too near the atom that it is bonded to."], "notes_on_the_results": {"notes": ["DFT reaches this structure both by itself and after a learned potential has taken the relaxation's first steps. No distortion of lower symmetry was looked for, except any that an order of spins or orbitals brings, so the crystal may be unstable against one.", "Through its 2 N and 4 O, Co shares corners with 2 S. Through its 4 O, S shares corners with 2 Co. That count leaves out C.", "The strongest bonds, judged by their lengths, form chains, and the shortest contact between those is H–O at 1.72 Å. Between atoms other than H it is O–O at 2.69 Å.", "The formation energy is relative to N₂ molecules, H₂ molecules, ferromagnetic fcc Co (lower in r²SCAN+rVV10 than its usual form), graphite, O₂ molecules and orthorhombic S₈."]}, "run_times": {"relaxation_and_ground_state": ["The learned potential PET-OMat, first guess at the structure, which DFT may not use (64 atoms): 19 s on 4 vCPUs (Intel Xeon).", "r²SCAN+rVV10 single point, 14 runs: from 7 s (64 atoms, 12 k-points, light settings) to 24 s (128 atoms, 9 k-points, spin-polarised, light settings) on 16 vCPUs (AMD EPYC), summing to 4.4 min.", "r²SCAN+rVV10 relaxation, 9 runs: from 25 s (64 atoms, 18 k-points, spin-polarised, 2 steps) to 2.2 min (128 atoms, 48 k-points, spin-polarised, 3 steps) on 16 vCPUs (AMD EPYC), summing to 9.2 min.", "r²SCAN+rVV10 single point with band energies, 2 runs (128 atoms, 48 k-points, spin-polarised): 2.7 min (bands at 39 k-points) and 3.5 min (bands at 53 k-points) on 16 vCPUs (AMD EPYC).", "Together these used 5.3 vCPU-hours."]}}